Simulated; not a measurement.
{"formula": "Ag3TaSe3S", "space_group": "R3m", "property": "refractive index and optical absorption", "method": {"name": "r²SCAN+rVV10 by independent particles, moved to HSE06's gap, without excitons, local fields, phonons or spin–orbit coupling", "program": "dft", "known_error": "In our tests on 54 crystals with direct gaps over 1.2 eV, it missed the refractive index measured below the gap by 3% on average, while Abbe numbers were about a quarter too high, and absorption near the edge was often only half the measured."}, "notes": ["The onsets share the error of HSE06's gap. In our tests on nine compounds of Cu with an early transition metal, HSE06 was usually too wide, by 0.3 eV on average, and in two such oxides of Ag it was within 0.25.", "Coordinates of k are in the reciprocal axes of the conventional cell.", "The remaining notes are on the crystal's structure and ground state.", "r²SCAN+rVV10 puts Cu's and Ag's filled d levels too high, so such a compound's gap is typically 0.6 to 1.1 eV too narrow, and can close."], "caution": "Some of these results are doubtful; see the notes after them.", "values": {"refractive_index_at_long_wavelengths": 2.39, "electronic_permittivity": 5.7, "refractive_index_at_589_nm": 2.57, "refractive_index_at_589_nm_by_polarisation": {"across c": 2.58, "along c": 2.56}, "birefringence_at_long_wavelengths": 0.005, "birefringence_at_589_nm": 0.011, "abbe_number": null, "onset_of_direct_absorption_at_1_per_μm_eV": 3.01, "onset_above_band_gap_eV": 0.52, "onset_of_direct_absorption_at_10_per_μm_eV": 3.21, "direct_absorption_at_589_nm_per_μm": 0, "efficiency_of_an_ideal_solar_cell_0.5_μm_thick_by_direct_absorption_percent": 3.5}, "structure": {"cell": {"a": 8.52, "c": 10.894}, "sites": [["Ag", "9b", 0.1667, 0.8333, 0], ["Ta", "3a", 0, 0, 0.1669], ["Se", "9b", 0.1588, 0.8412, 0.2408], ["S", "3a", 0, 0, 0.9541]], "relaxed_in": "r²SCAN+rVV10", "starting_structure": "a guess, made by putting other elements into another crystal's structure, and relaxing or resizing it with learned potentials"}, "ground_state": {"method": "r²SCAN+rVV10", "program": "dft", "energy_above_hull_meV_per_atom": 37, "magnetic_order": "none"}, "notes_on_the_results": {"notes": ["Every transition is moved up by 0.65 eV, which makes the least direct gap 3.00 eV, as in HSE06. The band gap in HSE06 is 2.49 eV, and without phonons nothing is absorbed between the two.", "The transition across r²SCAN+rVV10's least direct gap, at the zone-boundary point k = (0, 0, 1.5), is weak: its Kane energy 2|p|²/m is 0.64 eV, as a mean over polarisations (0.97 across c and 0.00 along c). That is summed over the 2 transitions within about 0.03 eV of the lowest. The first transition at that point whose mean Kane energy is 1 eV or more lies 0.75 eV higher.", "The polarisations' onsets lie close together: their spread, from where one reaches 1 per μm to where all do, is 0.07 eV.", "Up to 10 eV, the mean ε₂, smoothed, has peaks of 9.3 at 4.1 eV, 8.1 at 5.1 eV and 5.5 at 8.5 eV.", "The mean index rises by 0.1792 from 656 to 486 nm, for an Abbe number of 8.8, which doesn't count, since with phonons the crystal would absorb some of that light across its indirect gap.", "Sunlight (AM1.5G) offers 6.3 mA/cm² above the band gap of 2.49 eV, of which a film 500 nm thick on a mirror, with no reflection at its front, absorbs 1.8 by direct transitions. With only the radiative loss of a perfect absorber with that gap, a film's efficiency would be 3.5%. With so indirect a gap a real film also absorbs with a phonon's help, as silicon does, and could be far more efficient."]}, "run_times": {"this_property": ["HSE06 single point with band energies (8 atoms, 54 k-points, bands at 2 k-points): 31 s on 16 vCPUs (AMD EPYC).", "r²SCAN+rVV10 single point with independent-particle optics, 2 runs (8 atoms, 108 k-points): 22 s (1 k-point for the optics, 21 empty bands) and 17 min (46 empty bands) on 4 vCPUs (AMD EPYC).", "Together these used 76 vCPU-minutes."]}}